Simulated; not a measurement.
{"formula": "FeCr2O4", "space_group": "Fd-3m", "property": "the elastic constants, and the bulk, shear and Young's moduli", "method": {"name": "small strains, starting from the crystal as relaxed in vdW-DF2", "program": "VASP 6.6.1", "run_in": "vdW-DF2", "as_run": ["VASP strained the relaxed crystal, in vdW-DF2."], "in_general": "The cell is strained slightly along each independent direction, its atoms are relaxed, and the elastic constants are read from the stresses, in the ground state's own method and magnetic order. The moduli are Hill's means for a dense polycrystal at 0 K. They say how a perfect crystal gives at first, and nothing of when it yields or breaks. Our DFT code, VASP or ABINIT gives the forces and stresses, and our own scripts fit the constants to them. Outside our DFT code they also relax the atoms, and they correct VASP's stress for its cutoff.", "caveats": ["The ground state's runs didn't search the filling of the open d or f shell, so a state of lower energy, perhaps with a gap, may have been missed."]}, "notes": ["VASP strained the relaxed crystal, in vdW-DF2."], "structure": {"origin_choice": 2, "cell": {"a": 8.546}, "sites": [["Fe", "8a", 0.125, 0.125, 0.125], ["Cr", "16d", 0.5, 0.5, 0.5], ["O", "32e", 0.2617, 0.2617, 0.2617]], "relaxed_in": "vdW-DF2", "starting_structure": "a measured one from the Crystallography Open Database"}, "values": {"bulk_modulus_in_GPa": 157, "shear_modulus_in_GPa": 59, "Young's_modulus_in_GPa": 157}, "notes_on_the_results": {"notes": ["Elastic constants in GPa (atoms relaxed under strains of about 2%): C₁₁ = 203, C₁₂ = 134, C₄₄ = 84.6.", "A polycrystal, by Hill's mean: bulk modulus 157 GPa, shear modulus 58.9 GPa, Young's modulus 157 GPa, Poisson's ratio 0.33."]}, "run_times": {"this_calculation": ["The learned potential PET-OMat, finite-difference Hessian to precondition DFT's relaxation, 3 runs (14 atoms): 12 s each on 4 vCPUs (AMD EPYC), summing to 36 s.", "VASP, vdW-DF2 relaxation in a fixed cell for the elastic constants, 3 runs (14 atoms, 10×10×10 k-mesh, spin-polarised): from 10 min (2 steps) to 1.7 h (4 steps) on 16 vCPUs, summing to 3.6 h.", "Together these used 58 vCPU-hours."]}}